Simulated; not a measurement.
{"property": "hyperfine couplings of a paramagnetic defect, as ESR and ENDOR would see them", "host": "β-Si₃N₄", "formula": "Si3N4", "defect": "As on a site of N", "symbol": "As_N", "charge": 1, "spin_S": "1/2", "lies_on": "site 1 of N's 2 kinds (3 Si at a mean 1.73 Å in the crystal)", "method": "Every coupling is calculated by DFT, and not measured, in the plane-wave PAW program VASP 6.6.1 (a patched build), with the tensors as in Szász, Hornos, Marsman and Gali (Phys. Rev. B 88, 075202). Each is under its method's name: the screened hybrid HSE06; DD-PBE0, an unscreened hybrid with a share of 1/ε∞ = 0.248 of exact exchange (with ε∞ from r²SCAN in our DFT code); the meta-GGA r²SCAN; or the GGA PBEsol. With less exact exchange a trapped carrier tends to spread further. The cell has 168 sites, on r²SCAN's lattice from our DFT code, with the Γ point alone, a cutoff of 400 eV and the PAW files As_GW, N and Si_GW. The starting structure and the spin came from an earlier search over sites, shapes and spins, in r²SCAN and HSE06 in our DFT code. HSE06 relaxed it at that spin, aiming at forces under 0.05 eV/Å. Each method was then made self-consistent at that one structure and spin, from HSE06's orbitals. The contact term includes VASP's perturbative term for the core's polarisation at N, which VASP finds with a GGA's potential in every method. It leaves out the frozen core's polarisation at As and Si. The calculation is scalar-relativistic, with no spin–orbit coupling, and so has no g shift and no orbital term. It has no vibrations either. Nuclear spins, moments and abundances are from EasySpin's table, after Stone (IAEA INDC(NDS)-0658 and 0650).", "lab_check": "For nuclei other than transition-metal guests' own, the method passed its check against 73 measured couplings of 45 centres: HSE06's median error in a coupling's size was 7%, with 65 within 30%. DD-PBE0's was 7%, r²SCAN's 10% and PBEsol's 19%. HSE06's median error in 16 measured quadrupole couplings' sizes was 8%, and 58 of 71 centres had the point group of their source's model. Signs weren't checked, and many of the measured values were read from abstracts or from others' tables. Another 8 measured centres have no finished calculation.", "known_error": "In tests in HSE06 on a few centres, the largest coupling of the atom with the most spin changed by up to 7% in a cell twice as large (5 centres, in SiC, AlN, Si₃N₄ and HfO₂), by up to 3% with a higher cutoff and finer grids (9 centres), and by under 1% when relaxed further (10). In the first two of those tests, weaker couplings changed by up to 11% and 6%. All of those were at the Γ point. For five more centres in smaller cells of InGaZnO₄, In₂O₃ and ZnO, three of them at a mean-value point, the higher cutoff and finer grids changed none by over 4%. In narrower gaps the spin reaches further, and the errors are larger: for Se⁺ in Si, in PBEsol, 512 sites on a mesh changed the nearest Si's coupling by about 20%, and a weaker one by over a factor of two. Each PAW file was tested on a few small radicals or free ions, against all-electron X2C in PySCF in the same functional, with the coupling's operator by our own code. Each isotope below has VASP's error in a for the worst test with s-like spin, and for the worst with pure p or d spin, whose a comes from polarisation alone, where there was such a test. Those errors are percentages of the all-electron HSE06 value, and a positive one lies on the side away from zero. With p or d spin, much of r²SCAN's and PBEsol's difference from HSE06 in a is this error in the core's treatment, so b and the atoms' spins compare the functionals more fairly. The field gradients weren't tested in that way. Quadrupole couplings of B, Zn, Ga, Ge and In may be somewhat off. Searching 47 defects again, with three times the random moves, found a state that was over 0.1 eV lower at 5 of their 154 stable charges (3%), all in oxides.", "definitions": "Couplings are for H = S·A·I, with the state's whole spin S, and include the sign of the isotope's magnetic moment. The isotropic part a is the contact term. The axial part b is half of the dipolar principal value of largest size, so an axial tensor has a + 2b along its axis and a − b across it. At g = 2, 28.0 MHz splits a line by 1 mT. Vzz is the electric field gradient's principal value of largest size, and η is |Vxx − Vyy|/|Vzz|. In the methods other than HSE06, b and Vzz are from the principal values whose axes lie nearest to HSE06's. An atom's spin is the net spin, in electrons, of all the space that is nearer to it than to any other atom, so a vacancy's is shared among its neighbours. The parts by angular momentum are those within its PAW sphere, which misses much of a diffuse orbital and can take in some of a neighbour's. Places are in Å from the defect's middle. They and the axes are in the Cartesian frame of the primitive cell below. A small v is a vacancy.", "notes": ["In the search this charge was never the lowest, at any Fermi level in the gap, so it would be seen only out of equilibrium, as after light or irradiation."], "structure_in_HSE06": {"in_words": "One As lies on a 3-fold site of N, with 3 Si at 2.18 Å and 2 N at 2.79 Å.", "atoms_as_element_x_y_z_spin": ["As 0.00 0.00 0.00 0.61", "Si -0.22 -2.17 0.00 0.01", "Si -1.77 1.27 0.00 0.01", "Si 1.99 0.90 0.00 0.01"]}, "spin_on_all_atoms_by_element": {"HSE06": {"As": 0.61, "N": 0.34, "Si": 0.05}, "DD-PBE0": {"As": 0.61, "N": 0.34, "Si": 0.05}, "r²SCAN": {"As": 0.6, "N": 0.36, "Si": 0.04}, "PBEsol": {"As": 0.55, "N": 0.38, "Si": 0.07}}, "isotopes": {"⁷⁵As": {"I": "3/2", "γ/2π_MHz/T": 7.315, "Q_barn": 0.314, "natural_abundance_percent": 100.0, "tests_on_radicals": {"with s-like spin": {"all_electron_a_in_HSE06_MHz": 1127, "VASP's_error_percent": {"HSE06": 2, "r²SCAN": -3, "PBEsol": 3}}, "with pure p spin": {"all_electron_a_in_HSE06_MHz": -25.0, "VASP's_error_percent": {"HSE06": 43, "r²SCAN": 218, "PBEsol": -30}}, "VASP's_error_in_b_in_HSE06_percent": 1}}, "¹⁴N": {"I": "1", "γ/2π_MHz/T": 3.078, "Q_barn": 0.02044, "natural_abundance_percent": 99.632, "tests_on_radicals": {"with s-like spin": {"all_electron_a_in_HSE06_MHz": 127, "VASP's_error_percent": {"HSE06": 2, "r²SCAN": 13, "PBEsol": 5}}, "with pure p spin": {"all_electron_a_in_HSE06_MHz": 26.2, "VASP's_error_percent": {"HSE06": 6, "r²SCAN": 67, "PBEsol": 22}}, "VASP's_error_in_b_in_HSE06_percent": 3}}, "²⁹Si": {"I": "1/2", "γ/2π_MHz/T": -8.465, "natural_abundance_percent": 4.6832, "tests_on_radicals": {"with s-like spin": {"all_electron_a_in_HSE06_MHz": -416, "VASP's_error_percent": {"HSE06": 1, "r²SCAN": -5, "PBEsol": 2}}, "with pure p spin": {"all_electron_a_in_HSE06_MHz": -145, "VASP's_error_percent": {"HSE06": 3, "r²SCAN": -15, "PBEsol": 8}}, "VASP's_error_in_b_in_HSE06_percent": -1}}}, "about_the_shells": "No symmetry was imposed on the runs. The approximate point group has those of the crystal's operations that keep the nearby atoms within 0.07 Å (0.2 Å in a flexible network, if its bonds match), and the main spins and their couplings within 15%, in HSE06 or on a mesh if one was run. Spins and tensors are averaged over it, since the supercell and its k-point often have less symmetry than the defect. Where they split like nuclei by more than that, the group found is too low. A shell is the nuclei of one element that lie about as far from the defect's middle and whose principal values match within about 5% of the largest, by symmetry or by chance. Its values are their mean, and its place, neighbours and axis are those of one of them. Only the defect's own atoms, those with the most spin and the most strongly coupled are given, and none that lies nearly as close to the defect's image in the next cell. The values are for one frozen structure, whose spin can be gathered on fewer atoms than ESR finds. A real centre that hops or tunnels between like distortions shows their average, and one on another of the host's sites may differ.", "approximate_point_group": "C3h", "shells": [{"nucleus": "⁷⁵As", "count": 1, "role": "the defect's own and the one with the most spin in HSE06", "place_Å": "0.00 0.00 0.00", "neighbours": "3 Si at 2.18 Å", "spin_on_each_atom": {"HSE06": 0.611, "DD-PBE0": 0.611, "r²SCAN": 0.599, "PBEsol": 0.545}, "spin_in_its_sphere_in_HSE06": {"s": 0.013, "p": 0.368, "d": -0.002}, "isotropic_a_MHz": {"HSE06": 146, "DD-PBE0": 131, "r²SCAN": 138, "PBEsol": 81.3}, "axial_b_MHz": {"HSE06": 256, "DD-PBE0": 256, "r²SCAN": 254, "PBEsol": 232}, "principal_values_in_HSE06_MHz": [657, -110, -110], "axis_of_b_in_HSE06": "0.00 0.00 1.00", "quadrupole_coupling_eQVzz/h_MHz": {"HSE06": 186, "DD-PBE0": 186, "r²SCAN": 173, "PBEsol": 168}, "η_in_HSE06": 0.0}, {"nucleus": "¹⁴N", "count": 2, "place_Å": "0.00 0.00 -2.79", "from_the_nearest_atom_with_the_most_spin_Å": 2.79, "neighbours": "3 Si at 1.77 Å", "spin_on_each_atom": {"HSE06": 0.118, "DD-PBE0": 0.118, "r²SCAN": 0.122, "PBEsol": 0.125}, "spin_in_its_sphere_in_HSE06": {"s": 0.008, "p": 0.076}, "isotropic_a_MHz": {"HSE06": 19.3, "DD-PBE0": 19.3, "r²SCAN": 22.2, "PBEsol": 16.5}, "core's_part_of_a_in_HSE06_MHz": -5.85, "axial_b_MHz": {"HSE06": 6.06, "DD-PBE0": 6.05, "r²SCAN": 6.43, "PBEsol": 6.17}, "principal_values_in_HSE06_MHz": [31.5, 13.3, 13.3], "axis_of_b_in_HSE06": "0.00 0.00 1.00", "quadrupole_coupling_eQVzz/h_MHz": {"HSE06": -1.83, "DD-PBE0": -1.84, "r²SCAN": -1.8, "PBEsol": -1.62}, "η_in_HSE06": 0.0}, {"nucleus": "²⁹Si", "count": 3, "place_Å": "-0.22 -2.17 0.00", "from_the_nearest_atom_with_the_most_spin_Å": 2.18, "neighbours": "3 N at 1.70 to 1.71 Å and 1 As at 2.18 Å", "spin_on_each_atom": {"HSE06": 0.012, "DD-PBE0": 0.013, "r²SCAN": 0.01, "PBEsol": 0.016}, "spin_in_its_sphere_in_HSE06": {"s": -0.002, "p": -0.005, "d": 0.005}, "isotropic_a_MHz": {"HSE06": 20.5, "DD-PBE0": 20.3, "r²SCAN": 20.5, "PBEsol": 14.2}, "axial_b_MHz": {"HSE06": 1.12, "DD-PBE0": 1.1, "r²SCAN": 1.17, "PBEsol": 0.71}, "principal_values_in_HSE06_MHz": [22.7, 19.8, 18.9], "axis_of_b_in_HSE06": "-0.06 1.00 0.00"}, {"nucleus": "¹⁴N", "count": 6, "place_Å": "2.60 0.33 1.49", "from_the_nearest_atom_with_the_most_spin_Å": 3.01, "neighbours": "3 Si at 1.71 to 1.74 Å", "spin_on_each_atom": {"HSE06": 0.013, "DD-PBE0": 0.013, "r²SCAN": 0.014, "PBEsol": 0.015}, "spin_in_its_sphere_in_HSE06": {"s": 0.001, "p": 0.008}, "isotropic_a_MHz": {"HSE06": 2.16, "DD-PBE0": 2.17, "r²SCAN": 2.39, "PBEsol": 2.07}, "core's_part_of_a_in_HSE06_MHz": -0.58, "axial_b_MHz": {"HSE06": 0.76, "DD-PBE0": 0.76, "r²SCAN": 0.82, "PBEsol": 0.8}, "principal_values_in_HSE06_MHz": [3.68, 1.42, 1.38], "axis_of_b_in_HSE06": "0.79 0.23 0.57", "quadrupole_coupling_eQVzz/h_MHz": {"HSE06": -2.18, "DD-PBE0": -2.19, "r²SCAN": -2.09, "PBEsol": -2.02}, "η_in_HSE06": 0.3}, {"nucleus": "²⁹Si", "count": 6, "place_Å": "-0.20 -1.75 -2.89", "from_the_nearest_atom_with_the_most_spin_Å": 3.38, "neighbours": "4 N at 1.73 to 1.77 Å", "spin_on_each_atom": {"HSE06": 0.001, "DD-PBE0": 0.001, "r²SCAN": 0.001, "PBEsol": 0.002}, "spin_in_its_sphere_in_HSE06": {"p": -0.001}, "isotropic_a_MHz": {"HSE06": 2.56, "DD-PBE0": 2.54, "r²SCAN": 2.63, "PBEsol": 2.52}, "axial_b_MHz": {"HSE06": -0.47, "DD-PBE0": -0.47, "r²SCAN": -0.5, "PBEsol": -0.49}, "principal_values_in_HSE06_MHz": [3.15, 2.92, 1.63], "axis_of_b_in_HSE06": "-0.23 0.37 0.90"}, {"nucleus": "²⁹Si", "count": 6, "place_Å": "4.11 -0.51 1.48", "from_the_nearest_atom_with_the_most_spin_Å": 4.39, "neighbours": "4 N at 1.72 to 1.74 Å", "spin_on_each_atom": {"HSE06": 0.001, "DD-PBE0": 0.001, "r²SCAN": 0.001, "PBEsol": 0.001}, "isotropic_a_MHz": {"HSE06": -1.13, "DD-PBE0": -1.14, "r²SCAN": -1.31, "PBEsol": -1.49}, "axial_b_MHz": {"HSE06": -0.27, "DD-PBE0": -0.28, "r²SCAN": -0.28, "PBEsol": -0.28}, "principal_values_in_HSE06_MHz": [-1.68, -0.91, -0.8], "axis_of_b_in_HSE06": "0.88 -0.47 -0.06"}, {"nucleus": "¹⁴N", "count": 2, "place_Å": "0.00 0.00 -5.77", "from_the_nearest_atom_with_the_most_spin_Å": 5.77, "neighbours": "3 Si at 1.73 Å", "spin_on_each_atom": {"HSE06": 0.005, "DD-PBE0": 0.005, "r²SCAN": 0.007, "PBEsol": 0.008}, "spin_in_its_sphere_in_HSE06": {"p": 0.004}, "isotropic_a_MHz": {"HSE06": 0.56, "DD-PBE0": 0.56, "r²SCAN": 0.79, "PBEsol": 0.55}, "core's_part_of_a_in_HSE06_MHz": -0.27, "axial_b_MHz": {"HSE06": 0.32, "DD-PBE0": 0.32, "r²SCAN": 0.39, "PBEsol": 0.42}, "principal_values_in_HSE06_MHz": [1.2, 0.24, 0.24], "axis_of_b_in_HSE06": "0.00 0.00 1.00", "quadrupole_coupling_eQVzz/h_MHz": {"HSE06": -2.23, "DD-PBE0": -2.24, "r²SCAN": -2.2, "PBEsol": -2.04}, "η_in_HSE06": 0.0}, {"nucleus": "²⁹Si", "count": 6, "place_Å": "2.26 -2.92 1.47", "from_the_nearest_atom_with_the_most_spin_Å": 3.98, "neighbours": "4 N at 1.72 to 1.74 Å", "spin_on_each_atom": {"HSE06": 0.0, "DD-PBE0": 0.0, "r²SCAN": 0.0, "PBEsol": 0.0}, "isotropic_a_MHz": {"HSE06": -0.74, "DD-PBE0": -0.74, "r²SCAN": -0.79, "PBEsol": -0.92}, "axial_b_MHz": {"HSE06": -0.2, "DD-PBE0": -0.21, "r²SCAN": -0.2, "PBEsol": -0.2}, "principal_values_in_HSE06_MHz": [-1.15, -0.61, -0.46], "axis_of_b_in_HSE06": "-0.60 0.62 -0.51"}], "agreement_between_methods": {"about": "Each is against HSE06. The overlap is 1 − Σ|s − s′|/Σ(|s| + |s′|) over all atoms, and is 1 where their spins are the same. The counts and the mean are over the shells above that have a principal value of 5 MHz or more in HSE06, and the mean is of the changes' sizes, in the principal value whose axis lies nearest to that of HSE06's largest. DD-PBE0 has nearly HSE06's share of exact exchange in this host, so their agreement is little test.", "DD-PBE0": {"overlap_of_the_atoms'_spins": 1.0, "shells_with_the_same_sign_of_a": "3 of 3", "same_strongest_shell": true, "mean_change_in_the_largest_principal_value_percent": 1}, "r²SCAN": {"overlap_of_the_atoms'_spins": 0.98, "shells_with_the_same_sign_of_a": "3 of 3", "same_strongest_shell": true, "mean_change_in_the_largest_principal_value_percent": 5}, "PBEsol": {"overlap_of_the_atoms'_spins": 0.93, "shells_with_the_same_sign_of_a": "3 of 3", "same_strongest_shell": true, "mean_change_in_the_largest_principal_value_percent": 19}}, "host_crystal": {"space_group": "P6_3/m", "primitive_cell_Å": ["0.0000 0.0000 -2.9061", "3.8027 -6.5865 0.0000", "-7.6055 0.0000 0.0000"], "supercell_matrix": [[0, 2, 1], [0, 1, -1], [-4, -1, 0]], "nearest_image_Å": 13.2}, "run_times": ["a rough start in PBEsol or PBEsol+U, an HSE06 relaxation, and the couplings in HSE06 and then in the three other methods, in VASP (168 atoms): 3,291 s on 16 vCPUs (AMD EPYC)."]}